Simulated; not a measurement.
{"formula": "SrCuP2", "space_group": "Fmm2", "property": "orbital make-up of the electronic states", "method": {"name": "r²SCAN, with Löwdin's projections of the states", "program": "our DFT code", "known_error": "In our tests on 61 crystals, our DFT code and VASP agreed within 0.05 eV on a centre and 1 point on a share nine times in ten, but another choice of orbitals often changes a share by 10 to 60% of itself, and typically moves a centre by 0.1 eV, or by 0.3 for an early metal's d and 0.7 for a metal's p."}, "notes": ["Our DFT code projects the states on free atoms' orbitals, made orthogonal by Löwdin's method, and our own script averages over energy, so counts and shares are approximate.", "A shell's centre is the mean energy of the middle 80% of its filled states, over all its element's atoms, and its marks are the means around their 10% and 90% points. Its count includes its share of the bonds, so a formally empty shell has one too.", "Energies are from the Fermi level, and states are counted down to −12 eV, or −17 for P 3p. A shell may have gaps between its marks, so its centre is a mean and needn't be a level. Weight in a distant band can pull a mark far out, and the centre too.", "Densities of states are of both spins, and are converged to about 5%, except beside narrow peaks and in dips. Those at the Fermi level are averaged over about 0.1 eV, so beside a steep edge they take in its tail.", "The rest of the states lies in shells that aren't named, such as most elements' outer s, or in no orbital, as between the atoms. Most metals' empty p shells aren't projected on, so their neighbours' counts and shares take in part of that weight.", "The empty d shell of Sr is projected on for the shares, and not for the counts.", "The d shell of Sr is wide enough to take in part of the neighbours' states, so its weight at the Fermi level can be too high."], "values": {"filled_shells": {"Cu 3d": {"electrons_per_atom": 9.7, "centre_eV": -3.17, "lower_mark_eV": -4.5, "upper_mark_eV": -1.6}, "P 3p": {"electrons_per_atom": 4.1, "centre_eV": -2.9, "lower_mark_eV": -5.9, "upper_mark_eV": -0.5}}, "states_at_the_fermi_level_per_eV_per_atom": 0.5, "mean_states_per_eV_per_atom_in_ranges_from_the_fermi_level": {"−1.5 to 0 eV": 0.65, "−0.3 to 0 eV": 0.63, "0 to 0.3 eV": 0.36, "0 to 1.5 eV": 0.21}, "shares_at_the_fermi_level_percent": {"P 3p": 61, "Cu 3d": 21, "Sr 4d": 12, "the rest": 6}, "states_at_the_fermi_level_per_eV_per_atom_of_its_element": {"Sr 4d": 0.25, "Cu 3d": 0.42, "P 3p": 0.61}}, "structure": {"cell": {"a": 5.462, "b": 21.759, "c": 5.351}, "sites": [["Sr", "8c", 0, 0.1171, 0], ["Cu", "8b", 0.25, 0.25, 0.2495], ["P", "8c", 0, 0.1871, 0.4996], ["P", "8d", 0.2004, 0, 0.7107]], "relaxed_in": "r²SCAN", "starting_structure": "a calculated one from the Alexandria database"}, "ground_state": {"method": "r²SCAN", "program": "our DFT code", "energy_above_hull_meV_per_atom": 104, "magnetic_order": "none"}, "notes_on_the_results": {"notes": ["Within 1.5 eV of the Fermi level the density of states, per eV and atom and averaged over about 0.1 eV, is highest (0.69) at −1.00 eV. It stays above half of that from −1.83 to +0.18 eV, which reaches beyond those 1.5 eV. Within 1.5 eV of the Fermi level it is lowest (0.11) at the upper end of that range."]}, "run_times": {"this_property": ["Our DFT code, r²SCAN single point with density of states, 2 runs (8 atoms, 10×10×10 k-mesh, 18×18×18 k-mesh for the density of states): 1.8 to 2.0 min each on 16 vCPUs (Intel Xeon).", "Of these, the runs added for the analysis of the shells (methods run: r²SCAN) used 29 vCPU-minutes.", "Of these, the runs added for the analysis of the Fermi level (methods run: r²SCAN) used 32 vCPU-minutes.", "A calculation may also rest on runs that weren't added for it."]}}